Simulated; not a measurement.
{"formula": "Te", "space_group": "P3_121", "property": "lattice thermal conductivity", "of": {"temperature_K": 300}, "method": {"name": "the phonons' Boltzmann equation with three-phonon, four-phonon and isotope scattering, and wave-like tunnelling between branches, on forces from r²SCAN+rVV10", "program": "The DFT code, phono3py 4.13 and FourPhonon 1.3, with our own scripts for the force constants", "known_error": "In our test of r²SCAN+rVV10 near 300 K on 14 crystals of layers or chains, and none of molecules, it was typically a factor of 1.4 from the measured value, and mostly too high."}, "notes": ["The conductivity is a mean over directions, for the perfect lattice as it is at 0 K, whether or not that survives to this temperature.", "The force constants were fitted to the forces in 128 randomly displaced supercells.", "Across weak bonds the value is the least sure: in three layered crystals, other random supercells moved it by 11 to 24%, and the ratio of the best direction to the worst by up to 37%.", "The strongest bonds set the cubic forces' share, which says little of a loosely held atom.", "The carriers' medians are weighted by the heat that each mode carries, and that of the free path needn't be the product of the other two. These medians follow whichever modes still carry the heat, so more scattering can raise them.", "The carriers' speed along a direction is only its part that way, and the figures that name no direction are of the mean.", "Branches are counted from the lowest at each wavevector.", "The phonons' mesh has 5,415 wavevectors, and a listed mode's share of the heat is that of all its equivalent wavevectors together. The modes nearest Γ also stand for the longer waves that the mesh misses, so their shares, and those of the lowest frequencies, depend on the mesh.", "Tunnelling between branches is in the conductivity, and is left out of the shares of the heat and of the medians. Tunnelling isn't calculated again for any figure in grains, with one isotope or without four-phonon scattering.", "The grains' walls are taken to scatter every phonon.", "Wavevectors q are in the reciprocal axes of the conventional cell.", "The values leave out spin–orbit coupling.", "The remaining notes are on the crystal's structure and ground state.", "The ground state's two gaps alone don't show whether spin–orbit coupling has inverted the bands.", "With spin–orbit coupling a gap in r²SCAN+rVV10 is usually too narrow, unless the bands are inverted, so it needn't be nearer the real one than the gap without."], "caution": "The crystal's structure or ground state is in some doubt; see the notes after the results.", "values": {"conductivity_W_per_m_K": 1.6, "conductivity_by_axis_W_per_m_K": {"a": 1.2, "b": 1.2, "c": 2.5}, "isotopically_pure_conductivity_W_per_m_K": 1.6, "conductivity_in_100_nm_grains_W_per_m_K": 1.2, "lattice_thermal_diffusivity_mm2_per_s": 1.4, "isochoric_heat_capacity_MJ_per_m3_K": 1.19, "heat_carriers": {"median_free_path_nm": 23, "median_speed_km_per_s": 1.6, "median_lifetime_ps": 13, "percent_of_heat_capacity_that_carries_half_the_heat": 1.9}, "heat_carriers_along_the_best_direction": {"median_speed_km_per_s": 1.4, "median_lifetime_ps": 17, "percent_of_heat_capacity_that_carries_half_the_heat": 0.97}, "heat_carriers_along_the_worst_direction": {"median_speed_km_per_s": 0.99, "median_lifetime_ps": 11, "percent_of_heat_capacity_that_carries_half_the_heat": 1.5}, "frequency_below_which_heat_is_carried_cm-1": {"50%": 28, "90%": 56}, "percent_of_heat_by_frequency_cm-1": {"0 to 10": 7, "10 to 20": 24, "20 to 30": 25, "30 to 40": 20, "40 to 50": 12, "50 to 60": 3, "60 to 70": 0, "70 to 80": 2, "80 to 90": 3, "over 90": 5}, "percent_of_heat_by_branch": {"1": 33, "2": 31, "3": 26, "4": 2, "5": 3, "6": 1, "7 to 9": 3}, "modes_that_carry_the_most_heat": [{"branch": 3, "at": "q = (0, 0, 1/15)", "equivalent_wavevectors": 2, "frequency_cm-1": 11, "speed_km_per_s": 3.0, "lifetime_ps": 350, "percent_of_heat": 4.9}, {"branch": 2, "at": "q = (1/19, 0, 0)", "equivalent_wavevectors": 6, "frequency_cm-1": 8, "speed_km_per_s": 2.4, "lifetime_ps": 93, "percent_of_heat": 2.9}, {"branch": 3, "at": "q = (0, 1/19, 1/15)", "equivalent_wavevectors": 6, "frequency_cm-1": 17, "speed_km_per_s": 3.0, "lifetime_ps": 48, "percent_of_heat": 1.9}, {"branch": 3, "at": "q = (1/19, 0, 0)", "equivalent_wavevectors": 6, "frequency_cm-1": 12, "speed_km_per_s": 3.1, "lifetime_ps": 25, "percent_of_heat": 1.3}, {"branch": 3, "at": "q = (1/19, 0, 1/15)", "equivalent_wavevectors": 6, "frequency_cm-1": 20, "speed_km_per_s": 3.3, "lifetime_ps": 26, "percent_of_heat": 1.2}, {"branch": 3, "at": "q = (1/19, 1/19, 1/15)", "equivalent_wavevectors": 12, "frequency_cm-1": 26, "speed_km_per_s": 3.1, "lifetime_ps": 17, "percent_of_heat": 1.2}, {"branch": 1, "at": "q = (1/19, 0, 0)", "equivalent_wavevectors": 6, "frequency_cm-1": 7, "speed_km_per_s": 1.9, "lifetime_ps": 41, "percent_of_heat": 0.8}, {"branch": 1, "at": "q = (1/19, 0, 1/15)", "equivalent_wavevectors": 6, "frequency_cm-1": 7, "speed_km_per_s": 1.4, "lifetime_ps": 96, "percent_of_heat": 0.8}], "heat_capacity_weighted_anharmonic_linewidth_percent_of_frequency": 2.1, "cubic_forces_at_classical_thermal_displacements_percent_of_harmonic": 21, "four_phonon_percent_of_heat_carrying_phonons_scattering": 8, "tunnelling_percent_of_conductivity": 2}, "measured": ["The measured thermal conductivity of the lattice is 3.38 W/(m K), along c, at room temperature, on a high-purity bulk sample (quoted by Huang et al., 2020).", "The measured thermal conductivity of the lattice is 1.97 W/(m K), in the basal plane, at room temperature, on a high-purity bulk sample (quoted by Huang et al., 2020).", "Defects scatter too, so a real sample's value tends to lie below a perfect crystal's.", "Measured: thermal conductivity 3 W/(m K) (298 K).", "Measured: thermal conductivity 2.1 W/(m K) (single crystal, in the basal plane, 273.2 K).", "Measured: thermal conductivity 3 W/(m K) (300 K, bulk, along chains, approximate).", "Measured: thermal conductivity 2.3 W/(m K) (trigonal, 298 K).", "Measured: thermal conductivity 1.97 W/(m K) (trigonal, single crystal, in the basal plane, 298 K).", "Measured: thermal conductivity 3.4 W/(m K) (single crystal, along c)."], "structure": {"cell": {"a": 4.466, "c": 5.949}, "sites": [["Te", "3a", 0.2649, 0, "1/3"]], "relaxed_in": "r²SCAN+rVV10", "starting_structure": "a measured one from the Crystallography Open Database"}, "ground_state": {"method": "r²SCAN+rVV10", "program": "dft", "energy_above_hull_meV_per_atom": 0, "magnetic_order": "none"}, "notes_on_the_results": {"notes": ["The conductivity would be 10% higher without four-phonon scattering, and 1% lower in the relaxation-time approximation.", "Our own correction for the longest sound waves, which phono3py's mesh samples poorly, gives 7% of the conductivity.", "A separate calculation of its harmonic spectrum, by frozen waves, found no imaginary mode at its own wavevectors.", "The remaining notes are on the crystal's structure and ground state.", "Learned potentials relaxed some other structures of this formula and put them higher, and DFT didn't calculate them, so one may still be lower.", "In r²SCAN+rVV10, a gap as narrow as this crystal's is often half the real one, or less."]}, "run_times": {"this_property": ["Drawing of randomly displaced supercells: 1 s on 4 vCPUs (AMD EPYC).", "r²SCAN+rVV10 single point, 132 runs: from 14 s (18 atoms, 3×3×3 k-mesh) to 81 s (27 atoms, 3×3×3 k-mesh) on 16 vCPUs, summing to 69 min.", "phono3py and FourPhonon, phonon Boltzmann transport with three-phonon scattering and randomly sampled four-phonon processes, after a fit of force constants to given forces (3 atoms, 5,415 three-phonon q-points): 3.6 min on 16 vCPUs (Intel Xeon).", "Together these used 19 vCPU-hours."]}}